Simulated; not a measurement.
{"formula": "SnP2O7", "space_group": "Pa-3", "property": "electric field gradients and quadrupole couplings", "method": {"name": "r²SCAN", "program": "dft", "known_error": "In our tests on 74 crystals, 83 quadrupole couplings of various elements lay typically 10% from the measured ones, and within 25% four times in five, though small ones can be far off."}, "notes": ["The gradients are for atoms at rest. Vzz is the tensor's principal value of largest size. A coupling is the size of eQVzz/h, for the isotope's tabulated quadrupole moment Q (Stone, IAEA, INDC(NDS)-0833, 2021). A site's number counts its element's sites in the structure's order.", "Spin–orbit coupling is left out, which can move the gradients at and beside Sn. In our tests it moved some heavy elements' by next to nothing, and Bi's in Bi₂Se₃ by over half.", "The remaining notes are on the crystal's structure and ground state.", "A real form can lie above another if it is made at high pressure or temperature. DFT can also misrank two forms, as r²SCAN puts rutile above anatase, and hcp Co above bcc.", "The gap in r²SCAN is typically 20 to 30% too narrow, by our tests."], "caution": "The crystal's structure or ground state is in some doubt; see the notes after the results.", "structure": {"cell": {"a": 8.274}, "sites": [["Sn", "4a", 0, 0, 0], ["P", "8c", 0.3898, 0.3898, 0.3898], ["O", "4b", 0.5, 0.5, 0.5], ["O", "24d", 0.053, 0.718, 0.4073]], "relaxed_in": "r²SCAN", "starting_structure": "a calculated one from the Open Quantum Materials Database"}, "values": {"sites": {"Sn": {"Vzz_1e21_V_per_m2": -1.33, "asymmetry": 0.0}, "P": {"Vzz_1e21_V_per_m2": 5.01, "asymmetry": 0.0}, "O1": {"Vzz_1e21_V_per_m2": 16.5, "asymmetry": 0.0, "Vzz_axis": "along ⟨111⟩ (towards a neighbouring P)", "isotope": "17O", "quadrupole_coupling_size_MHz": 10.2, "highest_NQR_line_MHz": 3.06}, "O2": {"Vzz_1e21_V_per_m2": 12.9, "asymmetry": 0.06, "Vzz_axis": "towards a neighbouring P", "isotope": "17O", "quadrupole_coupling_size_MHz": 7.96, "highest_NQR_line_MHz": 2.39}}}, "ground_state": {"method": "r²SCAN", "program": "dft", "energy_above_hull_meV_per_atom": 49, "magnetic_order": "none"}, "notes_on_the_results": {"notes": ["By Löwdin's projections, O1's p orbital along the axis of Vzz holds 1.48 electrons, and the two across it 1.85 each on average; O2's p orbital along the axis of Vzz holds 1.51 electrons, and the two across it 1.82 each on average. These counts move charge from anions to cations, so they compare only between sites with like neighbours, and to about 0.03 electron. In our tests such counts followed large changes of a gradient, but not always those of about 10%.", "The remaining notes are on the crystal's structure and ground state.", "The crystal lies 49 meV per atom above another structure of this formula, one from the Materials Project in space group P-1."]}, "run_times": {"this_property": ["r²SCAN single point with electric field gradients (40 atoms, 5×5×5 k-mesh): 12 s on 16 vCPUs (Intel Xeon).", "r²SCAN single point (40 atoms, 5×5×5 k-mesh): 13 s on 16 vCPUs (Intel Xeon).", "Together these used 6.7 vCPU-minutes."]}}